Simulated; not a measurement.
{"formula": "CsNF6", "space_group": "R-3m", "property": "electric field gradients and quadrupole couplings", "method": {"name": "r²SCAN", "program": "dft", "known_error": "In our tests on 74 crystals, 83 quadrupole couplings of various elements lay typically 10% from the measured ones, and within 25% four times in five, though small ones can be far off."}, "notes": ["The gradients are for atoms at rest. Vzz is the tensor's principal value of largest size. A coupling is the size of eQVzz/h, for the isotope's tabulated quadrupole moment Q (Stone, IAEA, INDC(NDS)-0833, 2021).", "The remaining notes are on the crystal's structure and ground state.", "The gap of a halide in r²SCAN is typically 25 to 35% too narrow, by our tests."], "structure": {"cell": {"a": 5.691, "c": 13.694}, "sites": [["Cs", "3a", 0, 0, 0], ["N", "3b", 0, 0, 0.5], ["F", "18h", 0.1297, 0.8703, 0.4342]], "relaxed_in": "r²SCAN", "starting_structure": "a calculated one, made by putting other elements into a structure from the Materials Project or the Crystallography Open Database and relaxing it with the learned potential PET-OMat"}, "values": {"sites": {"Cs": {"Vzz_1e21_V_per_m2": 5.0, "asymmetry": 0.0, "isotope": "133Cs", "quadrupole_coupling_size_MHz": 0.414, "highest_NQR_line_MHz": 0.089}, "N": {"Vzz_1e21_V_per_m2": -0.035, "asymmetry": 0.0, "Vzz_axis": "along c", "isotope": "14N", "quadrupole_coupling_size_MHz": 0.018, "highest_NQR_line_MHz": 0.013}, "F": {"Vzz_1e21_V_per_m2": 38.1, "asymmetry": 0.02}}}, "ground_state": {"method": "r²SCAN", "program": "dft", "energy_above_hull_meV_per_atom": 235, "magnetic_order": "none"}, "notes_on_the_results": {"notes": ["By Löwdin's projections, N's p orbital along the axis of Vzz holds 0.91 electrons, and the two across it 0.91 each on average. These counts move charge from anions to cations, so they compare only between sites with like neighbours, and to about 0.03 electron. In our tests an imbalance of under 0.2 electron followed the gradient poorly."]}, "run_times": {"this_property": ["r²SCAN single point with electric field gradients (8 atoms, 7×7×7 k-mesh): 11 s on 4 vCPUs (Intel Xeon).", "r²SCAN single point (8 atoms, 7×7×7 k-mesh): 7 s on 4 vCPUs (AMD EPYC).", "Together these used 72 vCPU-seconds."]}}